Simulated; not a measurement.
{"formula": "CaFePdGe2", "space_group": "I-4m2", "property": "magnetocrystalline anisotropy and orbital moments", "method": {"name": "r²SCAN with spin–orbit coupling, in the projected form, by second variation, summed by tetrahedra", "program": "dft", "known_error": "On 20 ferromagnetic metals in our tests, given their measured structures and orders, it had the measured easy direction for 16 and the anisotropy constant within a factor of two for 10, but another order can reverse its sign. r²SCAN has no unique form for spins that can tilt. On 60 random magnets with small cells, in the DFT code but with smearing, older PAW data and coarser k-meshes, the spin–orbit part in its multicollinear form, which we trust less, differed from the projected form's by a median of 21%, and had the other sign for 6. In the projected form, second variation came within 10% of self-consistent runs for 56 of the 58 of those that had both."}, "notes": ["The anisotropy is for 0 K, and includes the dipolar energy. We haven't tested the orbital moments against measurements.", "The remaining notes are on the crystal's structure and ground state.", "r²SCAN puts the magnetic metals Cr, Fe and Co too low in energy beside many of their compounds, so one that has been made can seem unstable, most of all where that element is among its competing phases.", "r²SCAN can give a metal moments that are too large, or that the real one lacks, and can choose the wrong order."], "values": {"anisotropy_constant_MJ_per_m3": -0.96, "anisotropy_energy_meV_per_magnetic_atom": -0.54, "easy_plane_at_right_angles_to": "c", "direction_is_clear_of_the_k_point_error": true, "orbital_moments_μB": {"spins along c": {"Fe": 0.048, "Ge": -0.003}, "spins along a": {"Fe": 0.07, "Ge": 0.0}}}, "structure": {"cell": {"a": 4.167, "c": 10.471}, "sites": [["Ca", "2a", 0, 0, 0], ["Fe", "2c", 0, 0.5, 0.25], ["Pd", "2d", 0, 0.5, 0.75], ["Ge", "4e", 0, 0, 0.378]], "relaxed_in": "r²SCAN", "starting_structure": "a calculated one from the Alexandria database"}, "ground_state": {"method": "r²SCAN", "program": "dft", "energy_above_hull_meV_per_atom": 61, "magnetic_order": "antiferromagnetic"}, "notes_on_the_results": {"notes": ["In the calculated order, spins are parallel out to 5.89 Å, and opposed in all of the Fe–Fe pairs at 6.01 Å and in none at 8.33 Å. The real crystal's pattern can be another.", "Spin–orbit coupling is added to the collinear state by second variation. In r²SCAN the spin moments within atomic spheres are Fe ±2.85, Ge ±0.05 μB.", "The spins lie in the plane at right angles to c. Along c they cost 0.54 meV per magnetic atom more, so K = −0.96 MJ/m³, to within about 0.02 from the k-points and how they are summed.", "In meV per magnetic atom, the energy along a less that along c is made of −0.50 from spin–orbit coupling in second variation with smearing, −0.01 from removing the smearing and −0.04 from the dipolar fields between the atoms (without a sample's shape). Half the change in each element's spin–orbit energy is Ca +0.00, Fe −0.37, Pd −0.19, Ge +0.06. That splits what two elements cause together equally between them, and would add up to the first part if second order were exact.", "Orbital moments are means over a site's atoms, projected on orthogonalised (Löwdin) atomic orbitals, in second variation, and positive where parallel to the atom's spin.", "The dipolar part is summed over the spin density of the run without spin–orbit coupling. It leaves out each atom's field on itself, taking an atom to be all the points that lie nearest to it. With touching spheres as the atoms, it would be −0.03 meV per magnetic atom, in place of −0.04.", "In its projected form, r²SCAN sees the spin density only along the direction that is being tested, so a tilt of the spins away from that direction has no exchange field.", "The finest k-mesh has 1,600 points. The directions' energies are summed on it by tetrahedra, which have no smearing but converge more slowly with the k-mesh. The density, the spin and orbital moments and the elements' shares have a Gaussian smearing of 0.1 eV. The PAW data and the cutoff, of 561 eV, are the defaults of the DFT code."]}, "run_times": {"this_property": ["r²SCAN single point (10 atoms, 200 k-points, spin-polarised): 18 s on 4 vCPUs (Intel Xeon).", "NumPy and SciPy, dipolar sum over the spin density: 3 s on 4 vCPUs (Intel Xeon).", "r²SCAN single point with force-theorem magnetic anisotropy, continued from the converged state (10 atoms, 200 k-points, 1,600-point k-mesh for the non-self-consistent bands, spin-polarised): 3.6 min on 4 vCPUs (Intel Xeon).", "Together these used 16 vCPU-minutes."]}}